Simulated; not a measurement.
{"formula": "Zr3Ni4Bi4", "space_group": "I-42m", "property": "Bader charges", "method": {"name": "r²SCAN, with Bader's analysis of the density", "program": "our DFT code", "known_error": "In our tests on over 100 crystals, our DFT code's and VASP's mean charges of an element differed by 0.01 e in the median, and by about 0.3 e at most, in perchlorates, where our DFT code's match a calculation with all the electrons."}, "notes": ["Sites are numbered by element in the order of the structure's list, and are given only where an element's atoms differ by 0.05 e or more.", "A Bader charge is not an oxidation state: in a salt it's usually smaller, and in an alloy it also counts how the atoms share the space.", "Our own script averages the atoms' charges, and gives any maximum of the density on a bond between two like atoms of a non-metal or metalloid to those atoms.", "The values leave out spin–orbit coupling."], "caution": "The crystal's structure or ground state is in some doubt; see the notes after the results.", "values": {"mean_charges_e": {"Zr": 1.52, "Ni": -0.73, "Bi": -0.41}, "charges_of_unlike_sites_e": {"Bi1": -0.46, "Bi2": -0.36}, "mean_basin_volumes_Å3": {"Zr": 15.3, "Ni": 17.1, "Bi": 30.2}}, "structure": {"cell": {"a": 6.205, "c": 12.228}, "sites": [["Zr", "2a", 0, 0, 0], ["Zr", "4d", 0, 0.5, 0.25], ["Ni", "8i", 0.2345, 0.2345, 0.1301], ["Bi", "4c", 0, 0.5, 0], ["Bi", "4e", 0, 0, 0.2682]], "relaxed_in": "r²SCAN", "starting_structure": "a calculated one from the Open Quantum Materials Database"}, "ground_state": {"method": "r²SCAN", "program": "our DFT code", "energy_above_hull_meV_per_atom": 0, "magnetic_order": "none"}, "notes_on_the_results": {"notes": ["The remaining notes are on the crystal's structure and ground state.", "Spin–orbit coupling narrows the gap in r²SCAN little, if at all. In our tests on such compounds of Pb, Bi or Po, that gap was typically 20 to 30% narrower than HSE06's, which may itself be too wide."]}, "run_times": {"this_property": ["Our DFT code, r²SCAN single point with Bader charges (11 atoms, 200 k-points): 34 s on 4 vCPUs (AMD EPYC)."]}}